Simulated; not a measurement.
{"formula": "BaZnSn2F8", "space_group": "P-1", "property": "large polarons", "method": {"name": "r²SCAN+rVV10, by Fröhlich's model and Feynman's solution of it, from the band masses, the Born charges and the vibrations at Γ, with the response to a field in r²SCAN", "program": "dft", "known_error": "In our tests on six simple semiconductors and halides, the electrons' coupling lay within 20% of the value that follows from measurements in five (listed by Devreese, arXiv:cond-mat/0004497) and was half of it in CuCl (whose measured phonon we took from memory), and holes, edges of d or f bands and compounds of Pb, Bi or Po weren't tested."}, "notes": ["Spin–orbit coupling is left out. Where an edge is made of the levels of Sn, other than s levels, it can change that carrier's mass severalfold, and the other values change with the mass.", "Masses are in electron masses, at the polar phonons' energy from each band edge, and α is the Fröhlich coupling. The model leaves out short-range forces, which can trap a carrier whatever its α.", "Here k is in the reciprocal vectors of the cell that is given.", "The remaining notes are on the crystal's structure and ground state.", "The gap of a halide in r²SCAN+rVV10 is typically 25 to 35% too narrow, by our tests."], "caution": "Some of these results are doubtful; see the notes after them.", "values": {"electron_frohlich_coupling": null, "electron_polaron_binding_meV": null, "electron_polaron_mass_m_e": null, "hole_frohlich_coupling": 10.4, "hole_polaron_binding_meV": null, "hole_polaron_mass_m_e": null, "mean_longitudinal_polar_phonon_meV": 35}, "structure": {"cell": {"a": 4.446, "b": 6.038, "c": 7.099, "alpha": 93.69, "beta": 75.26, "gamma": 91.35}, "sites": [["Ba", "1a", 0, 0, 0], ["Zn", "1b", 0, 0, 0.5], ["Sn", "2i", 0.3939, 0.5768, 0.2871], ["F", "2i", 0.0586, 0.766, 0.6608], ["F", "2i", 0.0573, 0.2865, 0.7211], ["F", "2i", 0.4212, 0.9409, 0.3227], ["F", "2i", 0.4898, 0.2873, 1.0001]], "relaxed_in": "r²SCAN+rVV10", "starting_structure": "a calculated one from the Alexandria database"}, "ground_state": {"method": "r²SCAN+rVV10", "program": "dft", "energy_above_hull_meV_per_atom": 74, "magnetic_order": "none"}, "notes_on_the_results": {"notes": ["ε∞ is 3.05 and ε₀ is 33.5, and 1/ε∞ − 1/ε₀, as a mean over directions, is 0.293. The longitudinal polar modes that screen most lie between 13 and 57 meV. One mean stands for them only roughly.", "Electrons, at the zone-boundary point k = (0, 0.5, 0): the conductivity mass is 0.68, and α uses ⟨√m⟩² = 0.72. Summed over the polar modes, α is 5.14, and with a mean phonon of 35 meV the length √(ħ/2mω) is 12.3 Å. The polaron is bound by 194 meV, and its mass is 3.6. With the band's anisotropy, the coupling is taken to add to the polaron's mass as α = 5.59 would in a round band. By direction and band, the masses run from about 0.43 to 1.3 or more, so one mass stands for them only roughly. The polaron's mass is unsure, since at so strong a coupling it rises steeply with any error in α, and the carrier may trap itself. None of these numbers for the electrons counts as a value, since in r²SCAN+rVV10 another valley at a point near k = (0.45, 0, −0.1), or a flat stretch of the band, lies within 0.05 eV of their edge, and the model leaves that out.", "Holes, at the zone-boundary point k = (0.5, −0.5, 0): the conductivity mass is 2.0, and α uses ⟨√m⟩² = 2.9. Summed over the polar modes, α is 10.41, and with a mean phonon of 35 meV the length √(ħ/2mω) is 6.1 Å. The polaron is bound by 505 meV, and its mass is 1800. With the band's anisotropy, the coupling is taken to add to the polaron's mass as α = 15.30 would in a round band. By direction and band, the masses run from about 0.82 to 17 or more, so one mass stands for them only roughly. The polaron's binding and mass count as no value, since so strongly coupled a carrier may well trap itself and hop, which a large polaron's model doesn't describe.", "The remaining notes are on the crystal's structure and ground state.", "The crystal's relaxation moved far from the starting structure."]}, "run_times": {"this_property": ["r²SCAN+rVV10 finite-difference Γ-point phonons with their ground state (12 atoms, 54 k-points): 53 s on 16 vCPUs (AMD EPYC).", "r²SCAN DFPT permittivity and Born charges with their ground state (12 atoms, 54 k-points, further k-points of its own for the field's response): 20 s on 16 vCPUs (AMD EPYC).", "r²SCAN+rVV10 single point with band energies, 2 runs (12 atoms, 54 k-points, bands at 189 k-points): 16 s each on 16 vCPUs (Intel Xeon).", "r²SCAN+rVV10 single point with band energies, 5 runs (12 atoms, 54 k-points): from 15 s (bands at 7 k-points) to 21 s (bands at 15 k-points) on 4 vCPUs (Intel Xeon), summing to 85 s.", "Together these used 34 vCPU-minutes."]}}